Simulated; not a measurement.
{"material": "amorphous SiO₂/largely crystalline HfO₂ with an oxide layer of 75% Yb and 25% Be", "family": "dipole layers between amorphous silica and largely crystalline hafnia", "design": {"dopant": "Be", "codopant": "Yb", "share": 75}, "added_cations_1e14_per_cm2": {"Be": 1.81, "Yb": 5.44}, "method": "Learned potentials made this structure. NEP89 quenched the two films, and PET-MAD relaxed them, and then, with every mass set to 25 u, melted the middle of the stack at 5000 K, held it at 3200 K for 4.5 ps, cooled it to 1400 K in 9 ps and then to 100 K, and relaxed it. r²SCAN in VASP at 420 eV (PAW, Γ point, dipole correction) then relaxed it for up to 12 steps, towards 0.12 eV/Å. Atoms tagged 0 stayed where the potentials put them, and those tagged 2 moved as one body. A threshold shift is the vacuum step of a blank, which is the same stack with a layer of HfO₂, less this stack's. The learned potential is poor for open 4f shells, so it melted Lu in place of Yb, and only the DFT relaxation tells the two apart. There Yb is trivalent, with its 4f electrons held in the core, so their levels are left out of the gap. Our DFT code has no PAW file of Eu, Gd or Yb with 4f in the core, so VASP calculated these cells. The undoped ones are our DFT code's.", "check_against_measurements": "This method missed its check: for six elements, differences between mean shifts were 0.32 V off, where 0.25 was allowed and predicting no change gives 0.44. That supports a large change's direction, and not its size. The other quantities are unchecked. No measured shift was compared for Be. No measured shift was compared for Yb.", "limits": "There is no silicon channel, gate metal or fixed charge, and the layer was put at the interface by hand. The potentials have no explicit long-range electrostatics. PET-MAD's energies favour large dipoles more than r²SCAN's do, so it probably exaggerates differences between layers. The slab's free faces can set its gap. The melt's height is fixed by an assumed volume for each oxide, which the added thickness mostly repeats.", "note": "This is one small glass. Its step scatters from glass to glass by 0.6 to 1.2 V, depending on the layer, so only the mean of many is a prediction. A state's shares are of its weight inside VASP's PAW spheres, and another division would give other shares.", "zero_of_the_shifts": "The blank only adds HfO₂ to HfO₂, which should shift nothing, yet its vacuum step lies 0.26 ± 0.05 V from that of the stack with no layer, for an unknown cause. So the zero of these shifts is unsure by about that much, and those from the blank were mostly more negative than the measured ones.", "threshold_shift_of_all_cells_V": {"mean": -0.31, "standard_error": 0.082, "cells": 125, "mean_from_the_stack_with_no_layer": -0.051}, "r2SCAN": {"vacuum_step_hafnia_less_silica_eV": -1.904, "slab_gap_eV": 3.489, "highest_filled_state_shares": {"Si": 0.01, "O": 0.94, "Hf": 0.0, "Yb": 0.05, "Be": 0.0}, "lowest_empty_state_shares": {"Si": 0.0, "O": 0.15, "Hf": 0.8, "Yb": 0.05, "Be": 0.0}, "threshold_shift_V": 0.499, "largest_force_left_eV_per_angstrom": 0.179, "dopants": {"Be": {"effective_coordination_number": 3.32, "oxygen_bond_angstrom": 1.608, "share_of_its_oxygens_on_Si": 0.0, "share_of_its_oxygens_on_Hf": 1.0}, "Yb": {"effective_coordination_number": 5.05, "oxygen_bond_angstrom": 2.193, "share_of_its_oxygens_on_Si": 0.41, "share_of_its_oxygens_on_Hf": 0.7}}, "Si_O_Si_bridges": 41, "oxygens_on_one_Si": 14, "O_O_bonds": 0}, "structure_from_the_learned_potentials": {"cell_angstrom": [10.5, 10.5, 29.0], "elements": "Si O Si O O Si Si O Si O O O O Si O Si O O O O Si O Si O O Si Si Si O O O O Si O O Si O O O Si O O O Si O Si O O O O O O O Si Si O O O O O O O Si Si Si O Si O O Si O O O Hf O O O Hf Hf O Hf O O O O O O O O O O Hf O O O Hf O O O Hf O O O O O Hf O O O Hf O Hf O Hf Hf O Hf O O O O O Hf Hf O Hf Hf O O O Hf O Hf Hf O O Hf O O O Hf O Hf Hf Yb O O O O O O O O Yb Be Yb Yb O O O Yb Be Yb", "tags": "0000110001101111111110100001111010101101010011010100110011100000000011001221112122121221222111111121221122212212212212111222111122122112212221111111111111111111111", "positions_angstrom": [[4.75, 7.036, 8.817], [2.42, 5.132, 6.071], [0.911, 1.338, 6.336], [9.968, 1.146, 5.567], [8.352, 0.736, 12.363], [7.412, 5.709, 9.5], [4.015, 5.354, 6.448], [6.361, 6.863, 9.027], [9.177, 10.267, 6.0], [10.185, 8.214, 9.915], [3.407, 10.085, 11.432], [8.077, 5.046, 8.169], [3.646, 2.242, 11.847], [3.341, 1.039, 10.635], [6.603, 4.773, 10.553], [8.133, 1.759, 15.548], [2.977, 4.46, 10.431], [8.695, 6.194, 10.304], [4.388, 0.979, 9.44], [2.148, 8.726, 9.618], [1.58, 4.6, 9.589], [4.184, 5.686, 8.057], [3.097, 8.506, 10.917], [8.884, 2.545, 8.281], [4.571, 6.675, 5.66], [6.017, 2.934, 6.423], [1.333, 4.062, 6.664], [7.025, 1.3, 11.714], [2.205, 4.487, 12.887], [7.251, 5.188, 13.271], [2.49, 7.674, 12.151], [9.097, 10.41, 7.64], [6.163, 3.438, 16.652], [2.568, 8.235, 5.679], [5.879, 0.369, 12.498], [8.727, 3.839, 7.308], [9.763, 1.141, 19.27], [6.879, 1.159, 10.065], [7.56, 3.459, 6.219], [9.281, 7.482, 11.066], [10.188, 4.301, 6.671], [6.711, 2.812, 12.186], [1.618, 2.688, 5.83], [0.97, 7.788, 9.032], [1.266, 6.186, 9.343], [0.506, 2.089, 10.825], [4.386, 8.223, 7.756], [0.538, 2.076, 12.393], [6.209, 0.022, 7.675], [9.877, 1.131, 10.121], [0.701, 8.116, 7.497], [10.209, 9.089, 5.479], [0.455, 3.694, 10.344], [3.408, 3.954, 11.894], [6.171, 10.5, 6.045], [0.667, 1.459, 7.935], [10.265, 6.879, 12.235], [4.798, 4.536, 12.425], [4.267, 7.555, 10.285], [5.818, 1.536, 5.584], [7.659, 10.104, 5.469], [1.819, 3.884, 8.186], [4.148, 8.184, 6.134], [5.887, 1.155, 8.785], [1.2, 8.951, 6.193], [4.926, 4.071, 6.031], [9.696, 1.158, 8.526], [5.078, 9.391, 5.544], [8.126, 8.36, 11.671], [6.431, 4.401, 12.138], [1.77, 10.483, 6.205], [5.759, 2.565, 7.994], [8.76, 9.41, 17.76], [4.361, 2.408, 23.106], [0.361, 9.412, 21.518], [2.22, 1.679, 14.71], [1.839, 6.9, 15.014], [5.763, 9.248, 19.415], [7.027, 7.658, 22.003], [1.818, 0.605, 19.954], [4.364, 5.907, 23.105], [3.218, 0.659, 23.528], [0.776, 9.33, 18.135], [5.66, 7.657, 23.476], [1.861, 4.143, 15.894], [0.363, 5.91, 21.518], [5.612, 9.411, 21.52], [0.731, 9.861, 15.47], [0.408, 4.158, 23.473], [8.137, 2.408, 21.715], [8.14, 5.908, 21.713], [4.516, 9.667, 16.016], [6.994, 7.651, 19.793], [6.831, 0.786, 19.877], [7.211, 4.184, 19.824], [7.598, 5.955, 18.746], [7.568, 6.905, 16.979], [5.967, 9.064, 14.853], [8.468, 4.158, 23.526], [1.348, 8.208, 16.437], [5.609, 2.409, 21.519], [3.22, 7.659, 23.527], [4.668, 3.866, 16.301], [9.338, 6.754, 19.245], [0.358, 2.407, 21.515], [9.613, 2.407, 23.102], [3.217, 4.159, 23.53], [1.439, 7.629, 19.872], [5.659, 4.157, 23.475], [9.616, 9.407, 23.106], [4.181, 8.158, 19.533], [9.612, 5.907, 23.103], [0.411, 0.659, 23.475], [3.01, 2.683, 16.508], [1.776, 4.158, 22.002], [2.89, 9.409, 21.716], [8.228, 2.48, 19.041], [5.612, 5.908, 21.518], [8.409, 1.824, 17.181], [5.942, 9.318, 17.437], [0.813, 6.331, 17.28], [8.47, 0.66, 23.53], [4.363, 9.409, 23.105], [7.026, 0.658, 22.004], [3.069, 8.786, 17.188], [2.608, 9.313, 19.233], [7.581, 8.777, 16.276], [4.456, 1.119, 15.88], [2.887, 2.409, 21.717], [2.89, 5.907, 21.716], [4.904, 2.003, 19.512], [5.66, 0.66, 23.477], [1.776, 0.658, 22.001], [1.375, 6.377, 13.151], [9.839, 3.845, 18.954], [8.138, 9.409, 21.722], [1.778, 7.658, 22.002], [10.428, 5.298, 14.632], [8.469, 7.656, 23.529], [0.41, 7.66, 23.474], [7.026, 4.158, 22.002], [1.699, 4.228, 19.899], [0.573, 5.76, 19.258], [0.998, 2.376, 19.284], [4.205, 0.979, 13.626], [8.49, 7.916, 14.701], [6.765, 2.6, 15.347], [3.164, 9.803, 14.446], [3.331, 2.706, 18.572], [1.887, 1.453, 10.196], [8.122, 0.152, 15.306], [9.5, 2.346, 15.007], [4.257, 0.194, 19.173], [7.597, 9.511, 13.257], [1.887, 0.132, 14.789], [0.681, 3.161, 14.149], [10.127, 0.466, 17.026], [1.231, 1.842, 17.376], [6.121, 2.508, 18.042], [7.3, 4.534, 17.038], [9.724, 8.948, 19.576], [1.089, 5.496, 15.836], [8.329, 5.834, 14.937]]}, "structure_after_r2SCAN": {"cell_angstrom": [10.5, 10.5, 29.0], "elements": "Si O Si O O Si Si O Si O O O O Si O Si O O O O Si O Si O O Si Si Si O O O O Si O O Si O O O Si O O O Si O Si O O O O O O O Si Si O O O O O O O Si Si Si O Si O O Si O O O Hf O O O Hf Hf O Hf O O O O O O O O O O Hf O O O Hf O O O Hf O O O O O Hf O O O Hf O Hf O Hf Hf O Hf O O O O O Hf Hf O Hf Hf O O O Hf O Hf Hf O O Hf O O O Hf O Hf Hf Yb O O O O O O O O Yb Be Yb Yb O O O Yb Be Yb", "tags": "0000110001101111111110100001111010101101010011010100110011100000000011001221112122121221222111111121221122212212212212111222111122122112212221111111111111111111111", "positions_angstrom": [[4.75, 7.036, 8.817], [2.42, 5.132, 6.071], [0.911, 1.338, 6.336], [9.968, 1.146, 5.567], [8.423, 0.724, 12.345], [7.404, 5.691, 9.493], [4.015, 5.354, 6.448], [6.361, 6.863, 9.027], [9.177, 10.267, 6.0], [10.185, 8.168, 9.919], [3.393, 10.073, 11.453], [8.077, 5.046, 8.169], [3.697, 2.188, 11.821], [3.344, 1.016, 10.612], [6.614, 4.703, 10.516], [8.37, 1.583, 15.496], [3.027, 4.426, 10.401], [8.696, 6.125, 10.316], [4.412, 0.923, 9.446], [2.139, 8.735, 9.632], [1.61, 4.597, 9.591], [4.184, 5.686, 8.057], [3.085, 8.48, 10.927], [8.884, 2.545, 8.281], [4.571, 6.675, 5.66], [6.017, 2.934, 6.423], [1.333, 4.062, 6.664], [7.079, 1.225, 11.677], [2.26, 4.392, 12.841], [7.337, 5.057, 13.21], [2.482, 7.62, 12.14], [9.097, 10.41, 7.64], [6.319, 3.13, 16.64], [2.568, 8.235, 5.679], [5.984, 0.214, 12.428], [8.727, 3.839, 7.308], [10.029, 0.79, 19.197], [6.919, 1.138, 10.033], [7.56, 3.459, 6.219], [9.316, 7.397, 11.066], [10.188, 4.301, 6.671], [6.652, 2.707, 12.164], [1.618, 2.688, 5.83], [0.97, 7.788, 9.032], [1.304, 6.186, 9.348], [0.549, 2.068, 10.795], [4.386, 8.223, 7.756], [0.662, 1.967, 12.354], [6.209, 0.022, 7.675], [9.898, 1.128, 10.117], [0.701, 8.116, 7.497], [10.209, 9.089, 5.479], [0.491, 3.688, 10.365], [3.471, 3.892, 11.851], [6.171, 10.5, 6.045], [0.667, 1.459, 7.935], [10.309, 6.778, 12.217], [4.842, 4.498, 12.399], [4.266, 7.555, 10.284], [5.818, 1.536, 5.584], [7.659, 10.104, 5.469], [1.819, 3.884, 8.186], [4.148, 8.184, 6.134], [5.887, 1.155, 8.785], [1.2, 8.951, 6.193], [4.926, 4.071, 6.031], [9.696, 1.158, 8.526], [5.078, 9.391, 5.544], [8.169, 8.302, 11.651], [6.463, 4.31, 12.094], [1.77, 10.483, 6.205], [5.759, 2.565, 7.994], [8.953, 9.095, 17.739], [4.679, 2.025, 22.991], [0.678, 9.029, 21.403], [2.336, 1.399, 14.634], [2.109, 6.658, 14.948], [6.058, 8.903, 19.301], [7.344, 7.275, 21.888], [2.112, 0.237, 19.857], [4.681, 5.524, 22.99], [3.535, 0.276, 23.413], [1.009, 8.954, 18.099], [5.978, 7.274, 23.361], [2.051, 3.868, 15.834], [0.68, 5.527, 21.402], [5.929, 9.028, 21.404], [0.948, 9.544, 15.451], [0.726, 3.775, 23.358], [8.454, 2.025, 21.599], [8.457, 5.525, 21.598], [4.734, 9.429, 15.922], [7.315, 7.315, 19.701], [7.122, 0.4, 19.786], [7.556, 3.856, 19.743], [7.856, 5.632, 18.626], [7.879, 6.641, 16.87], [6.228, 8.939, 14.774], [8.785, 3.775, 23.41], [1.622, 7.914, 16.392], [5.926, 2.026, 21.404], [3.537, 7.276, 23.412], [4.822, 3.559, 16.306], [9.625, 6.353, 19.117], [0.675, 2.024, 21.4], [9.93, 2.024, 22.987], [3.534, 3.776, 23.415], [1.771, 7.223, 19.785], [5.976, 3.774, 23.36], [9.933, 9.024, 22.991], [4.489, 7.798, 19.418], [9.93, 5.524, 22.988], [0.728, 0.276, 23.36], [3.172, 2.372, 16.435], [2.094, 3.775, 21.887], [3.207, 9.026, 21.6], [8.517, 2.135, 18.996], [5.929, 5.525, 21.403], [8.746, 1.64, 17.11], [6.151, 8.978, 17.326], [1.11, 6.039, 17.218], [8.787, 0.277, 23.415], [4.681, 9.026, 22.989], [7.344, 0.275, 21.889], [3.332, 8.522, 17.122], [2.896, 8.935, 19.155], [7.812, 8.53, 16.195], [4.581, 0.86, 15.824], [3.204, 2.026, 21.602], [3.208, 5.524, 21.601], [5.121, 1.638, 19.436], [5.977, 0.277, 23.362], [2.093, 0.275, 21.886], [1.428, 6.252, 13.121], [10.161, 3.475, 18.901], [8.456, 9.026, 21.607], [2.095, 7.275, 21.886], [10.645, 5.157, 14.566], [8.786, 7.272, 23.414], [0.728, 7.277, 23.359], [7.343, 3.775, 21.886], [2.006, 3.861, 19.808], [0.873, 5.386, 19.166], [1.27, 2.014, 19.202], [4.282, 0.74, 13.506], [8.675, 7.724, 14.602], [6.896, 2.244, 15.37], [3.361, 9.535, 14.399], [3.552, 2.299, 18.489], [1.924, 1.46, 10.122], [8.493, -0.048, 15.304], [9.523, 2.413, 14.814], [4.544, -0.179, 19.117], [7.776, 9.452, 13.24], [2.065, -0.157, 14.746], [0.858, 2.99, 14.108], [10.327, 0.113, 17.012], [1.435, 1.506, 17.285], [6.356, 2.185, 18.022], [7.415, 4.276, 16.994], [9.949, 8.535, 19.497], [1.363, 5.263, 15.774], [8.528, 5.637, 14.812]]}, "run_times": ["melt and quench of 2 cells with the learned potential PET-MAD, 64 runs (163 atoms): 3,358 to 9,322 s each on 4 vCPUs (AMD EPYC).", "r²SCAN relaxation in VASP, 128 runs (163 atoms): 1,114 to 22,033 s each on 16 vCPUs (AMD EPYC, Intel Xeon).", "HSE06 single point in VASP, 4 runs (163 atoms): 1,211 to 2,397 s each on 16 vCPUs (AMD EPYC, Intel Xeon)."]}